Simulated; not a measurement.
{"formula": "Ce3Ti2N6", "space_group": "I4/mmm", "property": "altermagnetism and spin splitting", "method": {"name": "r²SCAN", "program": "dft", "known_error": "Its classing of a given order agreed with a second analysis for all 137 antiferromagnets in our tests, so it is as sure as the calculated order and structure."}, "notes": ["The remaining notes are on the crystal's structure and ground state.", "r²SCAN leaves the 4f electron of trivalent Ce at the Fermi level, which can make an insulator a metal. A partly filled 4f shell has several states in r²SCAN, and a calculation can end in one that is up to 0.1 eV per atom above the lowest.", "Beside the open 4f shell of trivalent Ce, Eu or Yb, the gap in r²SCAN usually opens at the 4f levels, and was 4 to 8 times too narrow in our tests on five oxides.", "r²SCAN can choose the wrong magnetic order, or give one to a crystal that really has none."], "structure": {"cell": {"a": 3.921, "c": 19.418}, "sites": [["Ce", "2a", 0, 0, 0], ["Ce", "4e", 0, 0, 0.1802], ["Ti", "4e", 0, 0, 0.4005], ["N", "4e", 0, 0, 0.3021], ["N", "8g", 0, 0.5, 0.0787]], "relaxed_in": "r²SCAN", "starting_structure": "a calculated one, made by putting other elements into a structure from the Materials Project or the Crystallography Open Database and relaxing it with the learned potential PET-OMat"}, "values": {"is_altermagnet": false, "largest_spin_moment_within_a_sphere_μB": 0.8}, "ground_state": {"method": "r²SCAN", "program": "dft", "energy_above_hull_meV_per_atom": 0, "magnetic_order": "antiferromagnetic"}, "notes_on_the_results": {"notes": ["In the calculated order, spins are parallel out to 6.77 Å, and opposed in all of the Ce2–Ce2 pairs at 7.00 Å and in none at 7.84 Å. An element's sites are numbered as they come in the structure. The real crystal's pattern can be another.", "It isn't an altermagnet, since a translation takes one spin's atoms to the other's, which makes the two spins' bands the same at every k-point. None of the orders that were searched is one."]}}